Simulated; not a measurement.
{"formula": "HoErAc2O6", "space_group": "P2_1/c", "property": "refractive index and optical absorption", "method": {"name": "r²SCAN by independent particles, moved to HSE06's gap, without excitons, local fields, phonons or spin–orbit coupling", "program": "our DFT code", "known_error": "We have no test with 4f electrons held in the core, and in our tests on 54 other crystals with direct gaps over 1.2 eV, it missed the refractive index measured below the gap by 3% on average."}, "notes": ["The 4f electrons of Ho and Er are held in the core, so every transition from or to them is missing, and the real crystal can absorb light below these onsets.", "The remaining notes are on the crystal's structure and ground state.", "Ho and Er are calculated as trivalent, with their 4f electrons held in the core, so those moments and levels are left out. Their PAW files are pslibrary's, regenerated with an added f projector that was set by agreement with VASP.", "The gap in r²SCAN is usually too narrow, but the 4f levels that are left out, above all Pr's and Tb's, can really lie inside a wide gap, and make the real one narrower still.", "The ground state's values with spin–orbit coupling are our DFT code's without it, plus the changes that VASP finds in r²SCAN, since our DFT code can't add it with our PAW files that hold 4f electrons in the core."], "caution": "Some of these results are doubtful; see the notes after them.", "values": {"refractive_index_at_long_wavelengths": 1.99, "electronic_permittivity": 3.95, "refractive_index_at_589_nm": 2.02, "refractive_index_at_589_nm_by_polarisation": {"perpendicular to the ab plane": 2.0, "along b": 2.02, "along a": 2.03}, "birefringence_at_long_wavelengths": 0.03, "birefringence_at_589_nm": 0.032, "abbe_number": 44, "onset_of_direct_absorption_at_1_per_μm_eV": 6.01, "onset_above_band_gap_eV": 0.17, "onset_of_direct_absorption_at_10_per_μm_eV": 6.63, "direct_absorption_at_589_nm_per_μm": 0, "efficiency_of_an_ideal_solar_cell_0.5_μm_thick_by_direct_absorption_percent": 0.0}, "structure": {"cell": {"a": 5.984, "b": 6.135, "c": 10.437, "beta": 124.96}, "sites": [["Ho", "2a", 0, 0, 0], ["Er", "2d", 0.5, 0, 0.5], ["Ac", "4e", 0.2628, 0.0461, 0.75], ["O", "4e", 0.1416, 0.0434, 0.2507], ["O", "4e", 0.2595, 0.7004, 0.0585], ["O", "4e", 0.3593, 0.2017, 0.0588]], "relaxed_in": "r²SCAN", "starting_structure": "a calculated one from the Alexandria database"}, "ground_state": {"method": "r²SCAN", "program": "our DFT code", "energy_above_hull_meV_per_atom": 0, "magnetic_order_without_4f_moments": "none"}, "notes_on_the_results": {"notes": ["Every transition is moved up by 0.82 eV, which makes the least direct gap 5.93 eV, as in HSE06. The band gap in HSE06 is 5.84 eV, and without phonons nothing is absorbed between the two.", "The transition across r²SCAN's least direct gap, at Γ, is allowed: its Kane energy 2|p|²/m is 4.23 eV, as a mean over polarisations. That is summed over the 2 transitions within about 0.03 eV of the lowest.", "Some polarisation reaches 1 per μm at 5.96 eV, and at 6.09 eV all of them do, a spread of 0.13 eV. The first polarisation lies along b and the last along a, 90° apart.", "Up to 13 eV, the mean ε₂, smoothed by 0.1 eV, has a peak of 6.9 at 8.5 eV.", "Spin–orbit coupling, which is left out, narrows the least direct gap by an estimated 0.06 eV, and may move the onsets by as much.", "The onsets share the error of HSE06's gap. In our tests on crystals other than halides to which it gave 4 to 6 eV, HSE06 missed 14 measured band gaps by 0.4 eV on average, nearly always too narrow, and 28 edges of absorption by as much, either way."]}, "run_times": {"this_property": ["Our DFT code, HSE06 single point with band energies (20 atoms, 24 k-points, bands at 6 k-points): 9.2 min on 32 vCPUs (Intel Xeon).", "Our DFT code, r²SCAN single point with independent-particle optics, 2 runs (20 atoms, 60 k-points): 67 s (1 k-point for the optics, 109 empty bands) and 22 min (133 empty bands, k·p interpolation between the k-points) on 4 vCPUs (Intel Xeon).", "Together these used 6.4 vCPU-hours."]}}